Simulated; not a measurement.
{"material": "amorphous Hf₅₂Si₂₆La₂₂ oxide", "family": "amorphous high-κ oxides", "design": {"base": "Hf", "second": "La", "second_percent": 22, "third": "Si", "third_percent": 26, "fourth": null, "fourth_percent": 0, "nitrogen": 0}, "nominal_atomic_percent": {"Hf": 17.99, "La": 7.61, "O": 65.4, "Si": 9.0}, "method": "One cell of this glass, which learned potentials quenched from the melt and DFT then relaxed. One cell's values scatter about the glass's. Springs kept the hot anions from pairing. So fast a quench leaves more disorder than a real glass has, and the composition may really crystallise or unmix. VASP then calculated the cells in r²SCAN+rVV10 at one k-point, without spin. A cell counts as relaxed if no force is over 0.15 eV/Å. A learned potential proposes how the ions follow a strain or a field, and directions in which it slides are pinned. That can leave one cell's modulus a fifth too high. The moduli are Voigt's averages, an upper bound. Neighbours are counted within 1.32 times the cation's usual distance to its three nearest anions, and their means are over the cations. The mean bond length averages each kind of bond's median. The formation energy is from the elements' crystals and molecules, whose runs had their own cutoff and k-meshes, with no correction. The electrons' responses are plain r²SCAN's. The spectrum is of independent electrons on a finer mesh, with the empty bands raised by HSE06's shift. Tauc's line is fitted where α is 30,000 to 200,000 per cm, and no gap is given where it ends well below the cells' lowest transitions. The index is at 633 nm, from ε∞ in a finite field, with that spectrum's dispersion.", "check_against_measurements": {"summary": "Against measurements on dense films and bulk glasses of oxides and oxynitrides, this method's mean error, and its root-mean-square error in a change, were: density 1% low and 5% (45 cases); Young's modulus 18% low and 21% (29 cases); index 1% high and 3% (34 cases); dielectric constant κ 3% low and 37% (76 cases); Tauc gap 13% low and 23% (31 cases, and 1 with no value). Over amorphous materials of all sorts, they were 1% high and 2% for 50 bond lengths, and 1% high and 13% for 53 coordination numbers. No formation energy or thermal conductivity was compared.", "properties": {"density": {"bar": "met", "least_change_taken_as_resolved": "12%"}, "Young's modulus": {"bar": "missed, with an error in a change of 21% (23% among films), against a bar of 11% and 64% for predicting no change", "least_change_taken_as_resolved": "26%"}, "refractive index": {"bar": "missed, with an error in a change of 4.1% among films, against a bar of 3.5% and 19% for predicting no change", "least_change_taken_as_resolved": "7%"}, "dielectric constant κ": {"bar": "missed, with an error in a change of 37% (45% among films), against a bar of 15% and 90% for predicting no change", "least_change_taken_as_resolved": "57%"}, "Tauc gap": {"bar": "missed, with an error in a change of 23%, against a bar of 9% and 39% for predicting no change", "least_change_taken_as_resolved": "26%"}, "mean bond length": {"bar": "missed, with an error in a change of 2.7% among films, against a bar of 2% and 22% for predicting no change", "least_change_taken_as_resolved": "4%"}, "mean coordination number": {"bar": "missed, with an error in a change of 13% (15% among films), against a bar of 10% and 69% for predicting no change", "least_change_taken_as_resolved": "17%"}}}, "atoms_in_the_cell": {"Hf": 18, "La": 8, "O": 66, "Si": 9}, "density_g_per_cm3": 7.051, "youngs_modulus_gpa": 93.329, "mean_coordination": 6.143, "mean_bond_length_angstrom": 2.154, "formation_energy_ev_per_atom": -3.545, "static_dielectric_constant": 17.526, "refractive_index": 1.959, "tauc_gap_ev": 5.67, "bulk_modulus_gpa": 95.649, "shear_modulus_gpa": 34.893, "electronic_dielectric_constant": 3.744, "hse06_gap_between_levels_at_gamma_ev": 5.411, "failures": [], "structure_from_the_learned_potential": {"cubic_cell_side_angstrom": 11.122, "positions_angstrom": {"Hf": [[2.365, 0.379, 7.733], [6.362, 0.516, 1.89], [7.393, 6.124, 6.796], [3.272, 9.695, 0.763], [9.806, 0.637, 6.17], [10.332, 0.182, 2.627], [4.753, 9.302, 4.162], [1.511, 3.894, 2.118], [11.046, 7.843, 1.87], [9.092, 10.626, 10.937], [1.732, 10.126, 4.411], [0.305, 2.997, 8.156], [10.573, 4.694, 5.3], [5.798, 0.281, 9.622], [6.288, 8.315, 1.084], [2.779, 6.99, 10.901], [0.181, 4.899, 10.745], [5.217, 3.359, 3.221]], "La": [[8.643, 5.136, 1.962], [4.09, 7.943, 7.497], [8.723, 7.383, 9.607], [3.571, 3.129, 9.431], [5.896, 1.259, 6.057], [8.065, 3.046, 8.807], [9.469, 8.266, 4.988], [2.157, 2.334, 5.047]], "O": [[10.068, 9.477, 1.492], [3.224, 3.231, 2.976], [1.549, 4.03, 9.491], [7.814, 0.582, 9.933], [6.035, 6.656, 8.476], [7.858, 8.245, 7.259], [6.197, 9.745, 2.686], [4.928, 7.435, 3.743], [10.078, 6.698, 3.198], [0.498, 8.799, 3.719], [0.948, 0.297, 5.92], [5.952, 4.174, 9.9], [7.732, 9.072, 11.011], [1.749, 8.247, 1.093], [2.258, 6.844, 7.261], [4.708, 3.398, 5.261], [9.328, 6.105, 5.99], [10.677, 0.749, 0.443], [7.881, 10.954, 6.809], [8.246, 1.827, 5.263], [8.289, 0.25, 1.623], [1.584, 2.52, 0.624], [0.974, 4.39, 4.032], [5.377, 4.104, 1.334], [3.283, 9.97, 2.911], [10.906, 2.851, 6.003], [2.077, 0.0, 0.302], [6.673, 6.56, 10.962], [6.721, 4.139, 6.76], [5.26, 10.451, 0.424], [1.888, 5.43, 0.938], [10.879, 7.628, 7.847], [6.018, 1.773, 8.311], [10.16, 6.595, 0.335], [4.136, 4.243, 7.642], [6.244, 5.049, 3.7], [8.975, 4.14, 4.168], [4.133, 5.836, 10.04], [3.613, 0.6, 6.114], [5.288, 1.24, 3.442], [9.841, 1.65, 7.931], [1.062, 1.329, 9.392], [1.091, 0.555, 3.257], [7.904, 3.609, 0.231], [3.809, 0.59, 9.105], [9.845, 2.018, 3.125], [8.364, 5.494, 8.462], [3.262, 8.687, 9.992], [7.259, 2.623, 2.858], [5.824, 1.844, 0.194], [1.111, 6.517, 9.639], [5.931, 9.627, 5.834], [1.422, 9.754, 8.143], [7.158, 7.095, 2.406], [0.338, 5.057, 7.298], [10.161, 3.781, 9.596], [10.133, 9.526, 9.483], [4.377, 7.831, 0.994], [10.731, 4.18, 1.412], [7.307, 7.206, 4.934], [6.018, 9.817, 8.378], [2.12, 2.382, 7.404], [9.623, 10.653, 4.362], [10.232, 9.841, 6.831], [3.18, 9.085, 5.436], [5.259, 6.085, 6.107]], "Si": [[8.549, 2.59, 3.868], [6.336, 6.644, 3.785], [0.915, 6.441, 7.985], [5.737, 5.847, 9.841], [7.022, 9.624, 7.09], [1.043, 1.164, 11.022], [6.323, 3.422, 0.25], [11.015, 9.272, 8.119], [5.124, 4.499, 6.436]]}}, "structure_relaxed_by_dft": {"cubic_cell_side_angstrom": 10.988, "positions_angstrom": {"Hf": [[2.207, 0.438, 7.511], [6.438, 0.446, 1.975], [7.093, 6.113, 6.743], [3.272, 9.661, 0.837], [9.622, 0.68, 5.915], [10.329, 10.819, 2.708], [4.823, 8.84, 4.193], [1.607, 4.1, 2.056], [0.036, 7.561, 1.884], [9.073, 10.449, 10.82], [1.935, 10.07, 4.407], [0.311, 3.101, 7.83], [10.468, 4.914, 5.026], [5.741, 0.265, 9.595], [6.228, 8.147, 1.109], [2.671, 7.039, 10.558], [0.084, 4.648, 10.63], [5.24, 3.282, 3.183]], "La": [[8.405, 4.859, 1.852], [3.929, 8.284, 7.611], [8.716, 7.196, 9.61], [3.469, 3.127, 9.293], [5.628, 1.175, 6.042], [7.928, 2.995, 8.468], [9.33, 8.162, 5.044], [1.97, 2.348, 4.775]], "O": [[9.995, 9.171, 1.403], [3.317, 3.229, 2.668], [1.501, 4.278, 9.201], [7.738, 0.515, 9.825], [5.636, 6.611, 8.417], [7.779, 8.131, 7.233], [6.224, 9.559, 2.783], [4.902, 7.102, 3.295], [10.396, 6.507, 3.547], [0.422, 9.017, 3.573], [0.781, 0.343, 5.755], [5.837, 4.086, 9.752], [7.689, 8.925, 10.952], [1.688, 8.329, 0.962], [2.324, 6.801, 8.392], [4.495, 3.375, 5.146], [8.943, 5.912, 5.88], [10.752, 0.638, 0.468], [7.675, 10.875, 6.756], [7.94, 1.952, 5.335], [8.378, 0.192, 1.649], [1.511, 2.81, 0.371], [1.196, 4.447, 3.951], [5.726, 4.15, 1.397], [3.45, 9.757, 2.957], [10.785, 3.036, 5.81], [2.427, 0.365, 0.287], [6.597, 6.443, 10.849], [6.457, 4.112, 6.697], [5.301, 10.295, 0.518], [1.613, 5.75, 0.949], [10.915, 7.6, 7.371], [5.871, 1.793, 8.304], [9.85, 6.362, 0.656], [3.916, 4.289, 7.545], [6.42, 4.883, 3.799], [9.034, 4.009, 3.948], [4.012, 5.593, 10.281], [3.304, 0.355, 5.694], [5.332, 1.248, 3.48], [9.808, 1.65, 7.678], [1.159, 1.411, 9.209], [1.257, 0.531, 3.141], [7.906, 3.384, 0.024], [3.853, 0.342, 8.568], [9.868, 1.61, 3.687], [8.036, 5.456, 8.399], [3.261, 8.825, 9.865], [7.363, 2.443, 2.747], [5.699, 1.793, 0.269], [0.139, 6.413, 9.539], [5.686, 9.498, 5.982], [1.429, 9.63, 7.938], [7.297, 6.942, 2.397], [0.485, 5.157, 6.975], [10.002, 3.708, 9.317], [10.083, 9.331, 9.336], [4.294, 7.771, 0.816], [10.633, 3.984, 1.542], [6.955, 7.381, 4.888], [6.019, 9.595, 8.479], [2.121, 2.425, 7.152], [9.178, 10.306, 4.284], [10.008, 9.81, 6.735], [3.132, 8.631, 5.324], [5.045, 6.065, 5.93]], "Si": [[8.517, 2.476, 3.91], [6.353, 6.478, 3.682], [0.808, 6.343, 8.042], [5.558, 5.756, 9.789], [6.924, 9.506, 7.12], [1.151, 1.267, 10.861], [6.321, 3.314, 0.171], [10.873, 9.17, 7.914], [4.888, 4.497, 6.318]]}}, "run_times": ["melt and quench on the learned potential PET-MAD-S 1.6 (with VASP's single points, to correct its pressure), 6 runs (96 to 101 atoms): 4,659 to 8,753 s each on 4 vCPUs (AMD EPYC, Intel Xeon).", "r²SCAN+rVV10 relaxation in VASP, 6 runs (96 to 101 atoms): 465 to 3,992 s each on 16 vCPUs (AMD EPYC).", "r²SCAN response to a field in VASP, 4 runs (96 to 101 atoms): 1,265 to 2,604 s each on 16 vCPUs (AMD EPYC, Intel Xeon).", "r²SCAN+rVV10 force constants in VASP, 4 runs (96 to 101 atoms): 680 to 2,619 s each on 16 vCPUs (AMD EPYC, Intel Xeon).", "r²SCAN+rVV10 elastic constants in VASP, 6 runs (96 to 101 atoms): 1,608 to 3,398 s each on 16 vCPUs (AMD EPYC, Intel Xeon).", "HSE06 levels in VASP, 4 runs (96 to 101 atoms): 178 to 371 s each on 16 vCPUs (AMD EPYC, Intel Xeon).", "r²SCAN optical spectrum in VASP, 4 runs (96 to 101 atoms): 970 to 1,232 s each on 16 vCPUs (AMD EPYC, Intel Xeon)."]}